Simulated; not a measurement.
{"formula": "Mg2CrN3", "space_group": "Cmc2_1", "property": "vacancy", "of": {"defect": "Cr vacancy", "charge": 0}, "method": {"name": "r²SCAN supercell, relaxed in a fixed cell", "program": "dft", "known_error": "In 25 pure metals the vacancy's energy was 0.3 eV from the measured one on average and up to 1.1 eV off, and five vacancies other than O's in compounds with a gap were 0.2 to 1.1 eV too low; no alloy or metallic compound was checked, and of magnetic compounds only two oxides, whose O vacancies were 0.3 and 0.9 eV too high."}, "notes": ["Only the neutral defect was calculated, though in a crystal with a gap a charged one may cost less.", "The remaining notes are on the crystal's structure and ground state.", "r²SCAN can choose the wrong magnetic order, or give one to a crystal that really has none."], "caution": "The crystal's structure or ground state is in some doubt; see the notes after the results.", "structure": {"cell": {"a": 9.978, "b": 5.821, "c": 4.83}, "sites": [["Mg", "8b", 0.1625, 0.17, 0], ["Cr", "4a", 0, 0.3279, 0.4841], ["N", "4a", 0, 0.3716, 0.1079], ["N", "8b", 0.1492, 0.1844, 0.555]], "relaxed_in": "r²SCAN", "starting_structure": "a calculated one from the Materials Project"}, "values": {"formation_energy_with_its_atom_put_in_its_element_eV": null, "element_as": null, "change_of_net_moment_muB": null}, "ground_state": {"method": "r²SCAN", "program": "dft", "energy_above_hull_meV_per_atom": 26, "magnetic_order": "ferromagnetic"}, "notes_on_the_results": {"notes": ["Its energy isn't settled. It changes the moments of atoms over 5.1 Å away by up to 0.7 μB, so the supercell has left the crystal's magnetic state. In a supercell of 72 atoms that repeats every 10.0 Å, the calculation gave 5.95 eV for the vacancy, against antiferromagnetic bcc Cr (space group Im-3m). A lone vacancy's energy in this crystal may be very different, so nothing here counts as a value. A learned potential (PET-OMat) gave DFT its first guess. Seven further starting structures for DFT had a new bond between two of the vacancy's anions, or one anion moved into the empty site. Those gave no clearly lower form.", "The remaining notes are on the crystal's structure and ground state.", "Calculated moments can open a gap as narrow as this crystal's in one that is really a metal, as r²SCAN's do in TaSe₂, though a real gap may also be wider."]}, "run_times": {"this_property": ["The learned potential PET-OMat, relaxations of a supercell with a vacancy (71 atoms, 1 defect position): 54 s on 16 vCPUs (AMD EPYC).", "r²SCAN relaxation in a fixed cell, 12 runs (16 k-points, spin-polarised): from 59 s (72 atoms, 6 steps) to 3.1 min (71 atoms, 21 steps) on 16 vCPUs, summing to 24 min.", "r²SCAN single point, 8 runs (spin-polarised): from 13 s (12 atoms, 288 k-points) to 93 s (71 atoms, 48 k-points) on 16 vCPUs, summing to 7.5 min.", "r²SCAN single point (12 atoms, 96 k-points, spin-polarised): 11 s on 4 vCPUs (AMD EPYC).", "Together these used 8.6 vCPU-hours.", "Its runs, timed or not, include those on the perfect crystal, but not any shared ones behind its element's energy."]}}